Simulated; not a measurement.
{"formula": "LuVO4", "space_group": "Cmcm", "property": "electric field gradients and quadrupole couplings", "method": {"name": "r²SCAN", "program": "dft", "known_error": "In our tests on 74 crystals, 83 quadrupole couplings of various elements lay typically 10% from the measured ones, and within 25% four times in five, though small ones can be far off."}, "notes": ["The gradients are for atoms at rest. Vzz is the tensor's principal value of largest size. A coupling is the size of eQVzz/h, for the isotope's tabulated quadrupole moment Q (Stone, IAEA, INDC(NDS)-0833, 2021). A site's number counts its element's sites in the structure's order.", "Spin–orbit coupling is left out, which can move the gradients at and beside Lu. In our tests it moved some heavy elements' by next to nothing, and Bi's in Bi₂Se₃ by over half.", "The remaining notes are on the crystal's structure and ground state.", "In our tests on thirteen oxides of pentavalent V, the gap in r²SCAN was from 13% narrower than the measured one to 30% wider, and more often wider."], "values": {"sites": {"Lu": {"Vzz_1e21_V_per_m2": 16.1, "asymmetry": 0.31, "isotope": "175Lu", "quadrupole_coupling_size_MHz": 1362, "highest_NQR_line_MHz": 289}, "V": {"Vzz_1e21_V_per_m2": 1.32, "asymmetry": 0.1, "Vzz_axis": "along b", "isotope": "51V", "quadrupole_coupling_size_MHz": 1.66, "highest_NQR_line_MHz": 0.355}, "O1": {"Vzz_1e21_V_per_m2": 1.51, "asymmetry": 0.36, "isotope": "17O", "quadrupole_coupling_size_MHz": 0.932, "highest_NQR_line_MHz": 0.273}, "O2": {"Vzz_1e21_V_per_m2": 2.67, "asymmetry": 0.38, "isotope": "17O", "quadrupole_coupling_size_MHz": 1.65, "highest_NQR_line_MHz": 0.482}}}, "structure": {"cell": {"a": 5.764, "b": 8.593, "c": 6.925}, "sites": [["Lu", "4a", 0, 0, 0], ["V", "4c", 0, 0.3626, 0.25], ["O", "8f", 0, 0.2515, 0.053], ["O", "8g", 0.2439, 0.9746, 0.25]], "relaxed_in": "r²SCAN", "starting_structure": "a calculated one from the Open Quantum Materials Database"}, "ground_state": {"method": "r²SCAN", "program": "dft", "energy_above_hull_meV_per_atom": 77, "magnetic_order": "none"}, "notes_on_the_results": {"notes": ["By Löwdin's projections, V's d orbitals hold 3.25 electrons, and dxy + dx²−y² − (dxz + dyz)/2 − dz² is 0.00, with z along the axis of Vzz. These counts move charge from anions to cations, so they compare only between sites with like neighbours, and to about 0.03 electron. A positive imbalance makes Vzz more positive, but uneven p orbitals, which aren't counted, often outweigh it.", "The remaining notes are on the crystal's structure and ground state.", "The crystal lies 77 meV per atom above another structure of this formula, a measured one (COD 9013518) in space group I4_1/amd."]}, "run_times": {"this_property": ["r²SCAN single point with electric field gradients (12 atoms, 240 k-points): 17 s on 4 vCPUs (AMD EPYC).", "r²SCAN single point (12 atoms, 240 k-points): 22 s on 4 vCPUs (AMD EPYC).", "Together these used 2.6 vCPU-minutes."]}}